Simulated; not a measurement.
{"formula": "Sr2Mg5In3", "space_group": "Ibam", "property": "electric field gradients and quadrupole couplings", "method": {"name": "r²SCAN", "program": "dft", "known_error": "In our tests on 74 crystals, 83 quadrupole couplings of various elements lay typically 10% from the measured ones, and within 25% four times in five, though small ones can be far off."}, "notes": ["The gradients are for atoms at rest. Vzz is the tensor's principal value of largest size. A coupling is the size of eQVzz/h, for the isotope's tabulated quadrupole moment Q (Stone, IAEA, INDC(NDS)-0833, 2021). A site's number counts its element's sites in the structure's order.", "Spin–orbit coupling is left out, which can move the gradients at and beside In. In our tests it moved some heavy elements' by next to nothing, and Bi's in Bi₂Se₃ by over half."], "caution": "Some of these results are doubtful; see the notes after them.", "structure": {"cell": {"a": 12.693, "b": 13.298, "c": 6.717}, "sites": [["Sr", "8j", 0.2472, 0.1252, 0], ["Mg", "4a", 0, 0, 0.25], ["Mg", "8g", 0, 0.2507, 0.25], ["Mg", "8j", 0.1415, 0.3831, 0], ["In", "4b", 0.5, 0, 0.25], ["In", "8j", 0.137, 0.8703, 0]], "relaxed_in": "r²SCAN", "starting_structure": "a calculated one from the Alexandria database"}, "values": {"sites": {"Sr": {"Vzz_1e21_V_per_m2": 2.44, "asymmetry": 0.15, "isotope": "87Sr", "quadrupole_coupling_size_MHz": 18.0, "highest_NQR_line_MHz": 2.99}, "Mg1": {"Vzz_1e21_V_per_m2": 0.06, "asymmetry": 0.33, "isotope": "25Mg", "quadrupole_coupling_size_MHz": 0.289, "highest_NQR_line_MHz": 0.085}, "Mg2": {"Vzz_1e21_V_per_m2": -0.71, "asymmetry": 0.35, "isotope": "25Mg", "quadrupole_coupling_size_MHz": 3.41, "highest_NQR_line_MHz": 1.0}, "Mg3": {"Vzz_1e21_V_per_m2": -0.98, "asymmetry": 0.54, "isotope": "25Mg", "quadrupole_coupling_size_MHz": 4.74, "highest_NQR_line_MHz": 1.35}, "In1": {"Vzz_1e21_V_per_m2": 9.85, "asymmetry": 0.97, "isotope": "115In", "quadrupole_coupling_size_MHz": 184, "highest_NQR_line_MHz": 28.1}, "In2": {"Vzz_1e21_V_per_m2": -1.89, "asymmetry": 0.26, "Vzz_axis": "at 22° to its shortest bond (to Mg)", "isotope": "115In", "quadrupole_coupling_size_MHz": 35.4, "highest_NQR_line_MHz": 5.86}}}, "ground_state": {"method": "r²SCAN", "program": "dft", "energy_above_hull_meV_per_atom": 50, "magnetic_order": "none"}, "notes_on_the_results": {"notes": ["At In2, a coarser mesh of k-points changes the gradient by 23%.", "By Löwdin's projections, In1's p orbital along the axis of Vzz holds 0.78 electrons, and the two across it 1.17 each on average; In2's p orbital along the axis of Vzz holds 1.15 electrons, and the two across it 1.12 each on average. These counts move charge from anions to cations, so they compare only between sites with like neighbours, and to about 0.03 electron. In our tests such counts followed large changes of a gradient, but not always those of about 10%.", "At Sr, Mg1, Mg2 and Mg3, a coarser mesh of k-points may change the gradient by up to a quarter, or by 0.04 × 10²¹ V/m² where it is small.", "Where the asymmetry is near 1, Vzz's sign and axis say little."]}, "run_times": {"this_property": ["r²SCAN single point with electric field gradients, 2 runs (20 atoms): 16 s (375 k-points) and 23 s (160 k-points) on 16 vCPUs.", "r²SCAN single point (20 atoms, 160 k-points): 15 s on 16 vCPUs (AMD EPYC).", "Together these used 14 vCPU-minutes."]}}